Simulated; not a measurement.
{"formula": "V12Cr", "space_group": "R-3m", "property": "magnetic moments under pressure", "method": {"name": "r²SCAN, from cells of slightly less and more volume with the shape and atoms relaxed, at 0 K", "program": "dft", "known_error": "In our tests of r²SCAN on three strongly magnetic metals, the net moment's fall with pressure was within 12% of the measured one in two of them, but three times too small in YFe₂, and in 29 crystals whose d ln m/d ln V was 1 or more, another meta-GGA found no magnetic order in half, and typically differed by a factor of two in the rest."}, "notes": ["The remaining notes are on the crystal's structure and ground state.", "r²SCAN puts the magnetic metals Cr, Fe and Co too low in energy beside many of their compounds, so one that has been made can seem unstable, most of all where that element is among its competing phases.", "r²SCAN can give a metal moments that are too large, or that the real one lacks, and can choose the wrong order."], "structure": {"cell": {"a": 4.888, "c": 25.739}, "sites": [["V", "6c", 0, 0, 0.1673], ["V", "6c", 0, 0, 0.3516], ["V", "6c", 0, 0, 0.4558], ["V", "18h", 0.1652, 0.8348, 0.7411], ["Cr", "3a", 0, 0, 0]], "relaxed_in": "r²SCAN", "starting_structure": "a calculated one from the Open Quantum Materials Database"}, "values": {"log_moment_slope_with_log_volume": 6.01, "hydrostatic_bulk_modulus_GPa": 157}, "ground_state": {"method": "r²SCAN", "program": "dft", "energy_above_hull_meV_per_atom": 90, "magnetic_order": "ferrimagnetic"}, "notes_on_the_results": {"notes": ["With 2% less and more volume (steps of 0.02 in ln V), and the shape and atoms relaxed, in the same magnetic order, the pressure changes by +3.33 and −2.96 GPa, which is a bulk modulus of 157 GPa. Each 1% of volume changes a by 0.31% and c by 0.37%.", "The integral of the spin density's size, which is 0.61 μB per atom, changes by −11.23% when squeezed and by +12.80% when stretched, so d ln m/d ln V is 6.01. The net moment changes by −0.065 and +0.116 μB per formula unit.", "The remaining notes are on the crystal's structure and ground state.", "Another structure of this formula, one from our own calculations in space group I4/m, lies 83 meV per atom below the crystal."]}, "run_times": {"this_property": ["r²SCAN relaxation in a fixed cell, 5 runs (13 atoms, 500 k-points, spin-polarised): from 36 s (2 steps) to 72 s (4 steps) on 16 vCPUs (Intel Xeon), summing to 4.7 min."]}}